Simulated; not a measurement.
{"formula": "CuBSe2", "space_group": "I-42d", "property": "self-trapping of a carrier as a small polaron", "of": {"carrier": "electron"}, "method": {"name": "r²SCAN supercell at one k-point, searched from several distortions in PBEsol, with the carrier's self-interaction avoided by taking its energy from an orbital of the distorted, neutral cell and its forces from a run with a twentieth of it, and corrected for the cell's size", "program": "VASP 6.6.1, with our DFT code for the permittivities, and pydefect 0.10.1 for the correction", "known_error": "In 34 cases in oxides and halides, of which only three were free holes, it agreed with measurement on whether a carrier traps itself."}, "notes": ["A starting distortion around a single atom was calculated for B and Cu, and for no other element.", "The remaining notes are on the crystal's structure and ground state.", "r²SCAN puts Cu's and Ag's filled d levels too high, so such a compound's gap is typically 0.6 to 1.1 eV too narrow, and can close."], "structure": {"cell": {"a": 5.287, "c": 9.67}, "sites": [["Cu", "4a", 0, 0, 0], ["B", "4b", 0, 0, 0.5], ["Se", "8d", 0.2963, 0.25, 0.125]], "relaxed_in": "r²SCAN", "starting_structure": "a calculated one from the Materials Project"}, "values": {"trapping_energy_eV": 0.0}, "ground_state": {"method": "r²SCAN", "program": "our DFT code", "energy_above_hull_meV_per_atom": 42, "magnetic_order": "none"}, "notes_on_the_results": {"notes": ["The supercell has 48 atoms, and its images lie 9.7 Å apart. In that cell, at one mean-value k-point, away from Γ, VASP relaxed three starting distortions with PBEsol, in which none bound the electron, and then the likeliest of them with r²SCAN. In r²SCAN, at that k-point, the undistorted cell's lowest empty orbital is 45% on Se, 40% on B and 15% on Cu, counting only what lies within spheres about the atoms, which would miss much of it if it is s-like.", "No self-trapped electron was found. Held on and around one B (one with 4 Se neighbours), it costs 0.48 eV more than a free electron at the conduction-band bottom, and is on the verge of spreading out. So the trapping energy is given as 0. A large polaron, wider than the cell, isn't ruled out."]}, "run_times": {"this_property": ["Our DFT code, r²SCAN single point (8 atoms, 75 k-points): 4 s on 4 vCPUs (AMD EPYC).", "Our DFT code, r²SCAN DFPT Γ-point phonons, permittivity and Born charges with their ground state (8 atoms, 5×5×5 k-mesh, 5×5×5 k-mesh for the density and further k-points of its own for the field's response): 31 s on 16 vCPUs (Intel Xeon).", "pydefect, finite-size charge corrections: 2 s on 4 vCPUs (Intel Xeon)."]}}